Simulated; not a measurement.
{"formula": "Ba2InSbP", "space_group": "P2_1/m", "property": "lattice thermal conductivity", "of": {"temperature_K": 300}, "method": {"name": "harmonic phonons by finite displacements in r²SCAN+rVV10", "program": "Our DFT code for the forces and phonopy 4.13 for the interpolation, with our own scripts for the force constants and sums", "known_error": "In our tests of r²SCAN, 11 of 136 crystals with a measured structure had an imaginary mode, and in 7 crystals whose lowest mode was at 20i to 73i cm⁻¹, VASP's lay within 9 cm⁻¹ of it."}, "notes": ["The electrons are smeared by 0.15 eV, which weakens any anomaly that comes from the Fermi surface.", "In a metal an imaginary mode can depend on the functional: in our test on a compound without moments, one of about 70i cm⁻¹ in r²SCAN was a real 75 in PBEsol.", "The k-points can move a metal's low modes far: in our tests a denser mesh raised one by half in one metal, and made a large imaginary one real in another.", "Wavevectors q are in the reciprocal axes of the conventional cell.", "The values leave out spin–orbit coupling."], "caution": "Some of these results are doubtful; see the notes after them.", "structure": {"cell": {"a": 7.923, "b": 4.623, "c": 10.409, "beta": 107.66}, "sites": [["Ba", "2e", 0.2008, 0.25, 0.393], ["Ba", "2e", 0.2273, 0.25, 0.9773], ["In", "2e", 0.5081, 0.25, 0.7709], ["Sb", "2e", 0.7056, 0.25, 0.3165], ["P", "2e", 0.8341, 0.25, 0.8181]], "relaxed_in": "r²SCAN+rVV10", "starting_structure": "a calculated one from the Alexandria database"}, "values": {"conductivity_W_per_m_K": null}, "ground_state": {"method": "r²SCAN+rVV10", "program": "our DFT code", "energy_above_hull_meV_per_atom": 100, "magnetic_order": "none"}, "notes_on_the_results": {"notes": ["No conductivity was calculated, since the Boltzmann equation needs every phonon to be real.", "The imaginary modes weren't calculated again with more k-points, although too few can make one where the bands are steep.", "There are imaginary modes at 4 of the 8 wavevectors that were calculated. The lowest calculated mode is 59i cm⁻¹ at q = (1/2, 1/2, 1/2). It has 83% of its kinetic energy on In and 10% on Ba, and moves the atoms mostly along c. In moves furthest. So the crystal, as calculated, would distort at 0 K, unless zero-point motion prevents it. Heat can make such a structure stable, which harmonic phonons can't show.", "The remaining notes are on the crystal's structure and ground state.", "Started from a learned potential's guess instead, DFT relaxes the crystal into another form, with space group P2_1/m and 35.57 Å³ per atom, which is 21 meV per atom lower, and which the energy above the hull doesn't count."]}, "run_times": {"this_property": ["Our DFT code, r²SCAN+rVV10 single point, 83 runs: from 18 s to 2.3 min (both of those: 10 atoms, 192 k-points) on 16 vCPUs, summing to 77 min.", "phonopy, phonon spectrum and thermal properties from given force constants (10 atoms): 2 s on 4 vCPUs (AMD EPYC).", "phonopy, phonon density of states from given force constants (10 atoms): 1 s on 4 vCPUs (AMD EPYC).", "Together these used 20 vCPU-hours."]}}